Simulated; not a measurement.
{"material": "amorphous Sn₀.₈Al₀.₂O₁.₉ on 4H-SiC", "family": "amorphous insulators on GaN and silicon carbide", "design": {"channel": "4H-SiC", "host": "Sn", "guest": "Al", "share": 0.2, "nitrogen": 0}, "what": "one cell of amorphous Sn₀.₈Al₀.₂O₁.₉", "formula": "Al8Sn32O76", "method": "Quenched from the melt with the learned potential PET-MAD, which also gave the vibrations, and relaxed with its cell in r²SCAN (our DFT code). The gap with vibrations is from one snapshot, so its difference from the gap at rest is noisy. A gap is at Γ. It passes over one filled level for every 20 anions, and up to as many empty ones that are spread over fewer than ten atoms. The optical permittivity is from r²SCAN in VASP.", "check_against_measurements": {"summary": "Barriers for holes were compared with 18 photoemission values from three groups, mostly of simple oxides on GaN. A change of insulator within one group's values was 0.63 eV off, against 1.03 eV for predicting no change, but among the metal oxides alone it was hardly better than predicting no change. Barriers for electrons failed the same check (1.6 eV off, no better than no change), and oxynitrides, the interface's own dipole and the other properties are unchecked.", "properties": {"barrier for holes": {"bar": "missed, with an error in a change of 0.63 eV, where 0.5 was allowed and predicting no change gives 1.03", "least_change_taken_as_resolved": "0.65 eV"}}, "failed": {"barrier for electrons": "an error in a change of 1.63 eV, against a bar of 0.50 and 1.60 for predicting no change"}}, "known_limit": "Against 12 measured cases on GaN and SiC, ten of this method's conduction edges were within about 0.8 eV, as often high as low. MgO's was about 3 eV too low, and that of an oxide of Al and Ti 1.5 eV too high. So a change in the barrier for electrons between insulators was no better than predicting none.", "caveats": ["By our own rule, a cell is partly crystallised if its cations' strongest Bragg peak is over half a perfect crystal's. Glassy ones have 0.15 to 0.4 of it, and some lie between.", "The hybrid's gaps of these glasses can miss those of real films by about 2 eV either way. Silica's is 9.9 eV against a measured 8.9 (Afanas'ev and Stesmans, 2000), and MgO's barriers on GaN are 2.3 eV for holes and 0.1 for electrons, against a measured 1.2 and 2.8 (Supardan and colleagues, 2019)."], "quench_ps": 13.8, "partly_crystallised": false, "density_g_cm3": 5.669, "optical_permittivity_zz": 3.739, "gap_ev": {"r2scan": 1.818, "hse06": 2.854, "dielectric_dependent_pbe0": 3.758, "dielectric_dependent_pbe0_with_vibrations": 3.481}, "cations": {"Al": {"anions_around": 4.5, "median_bond_angstrom": 1.799}, "Sn": {"anions_around": 5.875, "median_bond_angstrom": 2.075}}, "largest_force_left_ev_angstrom": 0.067, "structure_from_learned_potential": {"lattice_angstrom": [[11.555, 0.0, 0.0], [0.0, 11.555, 0.0], [0.0, 0.0, 11.555]], "sites_fractional": [["O", 0.3236, 0.376, 0.3356], ["Sn", 0.5832, 0.656, 0.2156], ["O", 0.1977, 0.0266, 0.1256], ["Sn", 0.3207, 0.9829, 0.537], ["Sn", 0.4066, 0.1486, 0.7541], ["O", 0.0969, 0.3938, 0.7235], ["O", 0.7868, 0.0401, 0.8702], ["Sn", 0.2846, 0.883, 0.0238], ["Al", 0.2399, 0.3839, 0.675], ["O", 0.4229, 0.5847, 0.262], ["O", 0.1474, 0.2431, 0.1661], ["O", 0.6069, 0.8304, 0.8028], ["O", 0.769, 0.265, 0.974], ["O", 0.4361, 0.6549, 0.8092], ["Sn", 0.9442, 0.2695, 0.9769], ["O", 0.8182, 0.3078, 0.2543], ["O", 0.579, 0.6845, 0.6346], ["Sn", 0.6326, 0.3294, 0.8728], ["O", 0.337, 0.0809, 0.9307], ["O", 0.9477, 0.2465, 0.804], ["O", 0.9656, 0.8873, 0.6748], ["Sn", 0.2531, 0.6279, 0.8224], ["O", 0.5514, 0.3548, 0.2526], ["Sn", 0.1906, 0.3984, 0.2272], ["O", 0.9395, 0.1078, 0.044], ["O", 0.2099, 0.1891, 0.3823], ["Sn", 0.0411, 0.5779, 0.0294], ["Al", 0.7674, 0.5888, 0.8665], ["O", 0.2659, 0.2514, 0.7535], ["Sn", 0.4374, 0.8239, 0.7438], ["O", 0.0806, 0.7468, 0.4699], ["Al", 0.4647, 0.3522, 0.1194], ["Sn", 0.0611, 0.2765, 0.4661], ["O", 0.715, 0.2546, 0.7243], ["O", 0.9781, 0.4026, 0.0841], ["Sn", 0.7627, 0.0668, 0.0435], ["O", 0.2927, 0.9638, 0.3587], ["O", 0.1632, 0.5616, 0.1665], ["O", 0.016, 0.9572, 0.2285], ["O", 0.9669, 0.5765, 0.5771], ["Sn", 0.984, 0.5294, 0.744], ["O", 0.6606, 0.1847, 0.443], ["Sn", 0.916, 0.7258, 0.4298], ["O", 0.1489, 0.5161, 0.9123], ["Sn", 0.9783, 0.0232, 0.5639], ["O", 0.6473, 0.5036, 0.8203], ["Sn", 0.8221, 0.4923, 0.5364], ["Sn", 0.1427, 0.0634, 0.2903], ["O", 0.9048, 0.3265, 0.529], ["O", 0.3549, 0.1476, 0.5552], ["O", 0.6569, 0.7968, 0.1487], ["O", 0.8532, 0.7946, 0.2789], ["Sn", 0.4767, 0.4596, 0.3785], ["Sn", 0.2338, 0.1754, 0.0357], ["O", 0.6054, 0.595, 0.3786], ["O", 0.508, 0.3515, 0.7213], ["O", 0.7292, 0.5708, 0.1662], ["O", 0.848, 0.1211, 0.6272], ["O", 0.8421, 0.9084, 0.0709], ["Sn", 0.7122, 0.0634, 0.7235], ["O", 0.4316, 0.8445, 0.5584], ["O", 0.0088, 0.1135, 0.4059], ["O", 0.7792, 0.06, 0.2399], ["O", 0.5346, 0.1733, 0.8798], ["O", 0.4606, 0.3253, 0.4879], ["O", 0.3338, 0.4358, 0.108], ["O", 0.5439, 0.3897, 0.0013], ["O", 0.14, 0.9245, 0.9383], ["O", 0.4238, 0.864, 0.9201], ["Sn", 0.51, 0.7099, 0.4754], ["Sn", 0.0114, 0.9339, 0.049], ["Sn", 0.8687, 0.4637, 0.2285], ["O", 0.2141, 0.3496, 0.532], ["O", 0.6149, 0.9729, 0.004], ["O", 0.3196, 0.4998, 0.7204], ["O", 0.8257, 0.6671, 0.7524], ["O", 0.4295, 0.5605, 0.523], ["O", 0.7297, 0.6986, 0.9644], ["Al", 0.0991, 0.2402, 0.7664], ["Sn", 0.6, 0.2741, 0.5776], ["Sn", 0.5846, 0.8014, 0.9801], ["Sn", 0.6825, 0.2121, 0.2787], ["O", 0.417, 0.9593, 0.1345], ["O", 0.9871, 0.7528, 0.0278], ["O", 0.9081, 0.5341, 0.9079], ["O", 0.0901, 0.665, 0.7553], ["O", 0.2675, 0.7709, 0.7129], ["O", 0.6228, 0.1619, 0.1214], ["O", 0.392, 0.2148, 0.1076], ["O", 0.7023, 0.9314, 0.6157], ["O", 0.3646, 0.9846, 0.714], ["O", 0.2557, 0.7056, 0.9795], ["O", 0.8443, 0.431, 0.7072], ["Sn", 0.8243, 0.7307, 0.1157], ["Al", 0.3793, 0.8795, 0.2612], ["Al", 0.3205, 0.2664, 0.4553], ["Sn", 0.7319, 0.7776, 0.671], ["O", 0.4916, 0.7995, 0.3274], ["O", 0.8627, 0.5528, 0.3779], ["O", 0.6575, 0.4375, 0.5439], ["O", 0.0707, 0.1742, 0.6241], ["O", 0.7724, 0.6988, 0.5203], ["O", 0.1164, 0.2283, 0.9239], ["O", 0.0515, 0.3912, 0.3322], ["Sn", 0.3244, 0.6172, 0.1181], ["Al", 0.8662, 0.2737, 0.6762], ["O", 0.4887, 0.671, 0.0647], ["O", 0.1559, 0.951, 0.5671], ["Al", 0.8735, 0.9513, 0.2974], ["Sn", 0.1051, 0.793, 0.6355], ["Sn", 0.4884, 0.0862, 0.0332], ["Sn", 0.5026, 0.5295, 0.6997], ["O", 0.9432, 0.6053, 0.1696], ["O", 0.2886, 0.7869, 0.1783], ["O", 0.5552, 0.1194, 0.6561], ["O", 0.9002, 0.9178, 0.4453]]}, "structure_after_r2scan": {"lattice_angstrom": [[11.533, 0.389, -0.415], [0.389, 11.297, 0.007], [-0.415, 0.007, 11.787]], "sites_fractional": [["O", 0.3026, 0.3896, 0.3378], ["Sn", 0.5796, 0.6577, 0.2219], ["O", 0.1898, 0.0111, 0.1277], ["Sn", 0.3359, 0.9885, 0.5219], ["Sn", 0.42, 0.1615, 0.7288], ["O", 0.0885, 0.3981, 0.7272], ["O", 0.8077, 0.0338, 0.8902], ["Sn", 0.2878, 0.8816, 0.0094], ["Al", 0.229, 0.3862, 0.6812], ["O", 0.4206, 0.5859, 0.2565], ["O", 0.1697, 0.2224, 0.1931], ["O", 0.6104, 0.815, 0.792], ["O", 0.7712, 0.2636, 0.9849], ["O", 0.442, 0.6533, 0.7757], ["Sn", 0.9468, 0.2815, 0.9716], ["O", 0.8066, 0.3184, 0.2724], ["O", 0.6385, 0.6238, 0.6288], ["Sn", 0.6245, 0.3177, 0.8788], ["O", 0.3206, 0.052, 0.9449], ["O", 0.9492, 0.2441, 0.8025], ["O", 0.0152, 0.9212, 0.6662], ["Sn", 0.2527, 0.6352, 0.8026], ["O", 0.5369, 0.3511, 0.2461], ["Sn", 0.1721, 0.4016, 0.2161], ["O", 0.9527, 0.1169, 0.0539], ["O", 0.2051, 0.1861, 0.4082], ["Sn", 0.0269, 0.5684, 0.034], ["Al", 0.7655, 0.5614, 0.8826], ["O", 0.2636, 0.2458, 0.7503], ["Sn", 0.4374, 0.8282, 0.7393], ["O", 0.047, 0.7342, 0.4639], ["Al", 0.4566, 0.3442, 0.1072], ["Sn", 0.0561, 0.2861, 0.4719], ["O", 0.7198, 0.255, 0.7439], ["O", 0.0444, 0.3893, 0.0816], ["Sn", 0.7693, 0.0788, 0.0485], ["O", 0.3165, 0.9783, 0.3447], ["O", 0.1619, 0.5756, 0.1584], ["O", 0.027, 0.9555, 0.2433], ["O", 0.8762, 0.6548, 0.6041], ["Sn", 0.9827, 0.5537, 0.7491], ["O", 0.6442, 0.1647, 0.4219], ["Sn", 0.8752, 0.7539, 0.4489], ["O", 0.1001, 0.5686, 0.8853], ["Sn", 0.9699, 0.0441, 0.5507], ["O", 0.6433, 0.4875, 0.8233], ["Sn", 0.7891, 0.505, 0.5476], ["Sn", 0.1461, 0.0704, 0.2944], ["O", 0.9041, 0.3504, 0.5371], ["O", 0.3765, 0.1554, 0.551], ["O", 0.6536, 0.7972, 0.1498], ["O", 0.8507, 0.7971, 0.2843], ["Sn", 0.4661, 0.4619, 0.373], ["Sn", 0.2276, 0.1612, 0.0462], ["O", 0.6081, 0.5719, 0.3815], ["O", 0.5025, 0.3312, 0.7066], ["O", 0.7283, 0.5717, 0.1883], ["O", 0.8355, 0.1415, 0.6159], ["O", 0.8506, 0.9178, 0.1032], ["Sn", 0.7438, 0.0649, 0.7383], ["O", 0.4486, 0.838, 0.561], ["O", 0.0004, 0.1314, 0.4022], ["O", 0.7858, 0.0785, 0.2332], ["O", 0.5209, 0.1665, 0.8756], ["O", 0.4588, 0.3272, 0.4786], ["O", 0.3218, 0.4306, 0.102], ["O", 0.5263, 0.3862, 0.9917], ["O", 0.1235, 0.9, 0.9437], ["O", 0.4277, 0.8527, 0.9106], ["Sn", 0.5474, 0.7102, 0.4803], ["Sn", 0.0179, 0.932, 0.0643], ["Sn", 0.8658, 0.4717, 0.2694], ["O", 0.2077, 0.3639, 0.5363], ["O", 0.6241, 0.9668, 0.9912], ["O", 0.3218, 0.4884, 0.7327], ["O", 0.8451, 0.6628, 0.8081], ["O", 0.4401, 0.5724, 0.5223], ["O", 0.724, 0.6754, 0.9785], ["Al", 0.1007, 0.2387, 0.7687], ["Sn", 0.602, 0.2454, 0.5628], ["Sn", 0.5847, 0.7921, 0.9825], ["Sn", 0.6753, 0.2187, 0.2708], ["O", 0.4309, 0.9461, 0.1263], ["O", 0.9714, 0.7444, 0.0402], ["O", 0.8911, 0.4755, 0.9392], ["O", 0.1107, 0.6417, 0.6842], ["O", 0.2621, 0.7917, 0.7161], ["O", 0.6156, 0.1663, 0.1094], ["O", 0.3892, 0.2067, 0.0957], ["O", 0.7876, 0.9165, 0.6664], ["O", 0.3708, 0.9951, 0.7025], ["O", 0.2724, 0.6941, 0.9598], ["O", 0.8455, 0.4516, 0.7104], ["Sn", 0.8211, 0.7276, 0.128], ["Al", 0.3864, 0.8784, 0.2491], ["Al", 0.3135, 0.2814, 0.456], ["Sn", 0.7425, 0.7591, 0.688], ["O", 0.499, 0.7911, 0.3261], ["O", 0.8489, 0.5705, 0.408], ["O", 0.6557, 0.4068, 0.5514], ["O", 0.0685, 0.1797, 0.6235], ["O", 0.7048, 0.78, 0.4987], ["O", 0.1216, 0.2307, 0.9249], ["O", 0.0374, 0.397, 0.3293], ["Sn", 0.3234, 0.6122, 0.1095], ["Al", 0.8597, 0.2892, 0.6802], ["O", 0.4898, 0.664, 0.0671], ["O", 0.1766, 0.9416, 0.5117], ["Al", 0.8773, 0.9543, 0.2832], ["Sn", 0.121, 0.8025, 0.6008], ["Sn", 0.4872, 0.0735, 0.0242], ["Sn", 0.507, 0.5151, 0.6867], ["O", 0.9381, 0.5842, 0.1759], ["O", 0.2931, 0.7875, 0.1623], ["O", 0.5804, 0.0988, 0.6562], ["O", 0.8849, 0.9396, 0.4379]]}, "run_times": ["r²SCAN and HSE06 on the channel's crystal in our DFT code (8 atoms): 8 s on 16 vCPUs (Intel Xeon).", "melt, quench and vibrations of the glass with PET-MAD, 6 runs (116 atoms): 1,803 to 2,078 s each on 4 vCPUs (AMD EPYC).", "r²SCAN relaxation of the glass in our DFT code, 6 runs (116 atoms): 131 to 1,586 s each on 16 vCPUs (AMD EPYC, Intel Xeon).", "levels of the glass in our DFT code, once with HSE06 and twice with dielectric-dependent PBE0, 6 runs (116 atoms): 427 to 1,094 s each on 16 vCPUs (AMD EPYC, Intel Xeon).", "melt and quench of the insulator on the channel with PET-MAD, 10 runs (296 atoms): 557 to 1,936 s each on 16 vCPUs (AMD EPYC, Intel Xeon).", "r²SCAN relaxation of the stack in our DFT code, 10 runs (392 atoms): 195 to 640 s each on 16 vCPUs (AMD EPYC, Intel Xeon)."]}